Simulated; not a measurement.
{"formula": "YNi5Ge3", "space_group": "Pnma", "property": "plasma frequency and Fermi velocity", "method": {"name": "r²SCAN", "program": "The DFT code and BoltzTraP2 26.3.1", "known_error": "In our tests on 28 metals, its plasma frequencies missed the measured ones by 13% in the median and were mostly too high, most of all in the magnets Fe and FeSn, at 1.7 and 2.6 times the measured."}, "notes": ["BoltzTraP2 interpolated the bands from 1360 irreducible k-points. The sums over the Fermi surface are at 300 K, without spin–orbit coupling. The plasma frequency is Drude's, unscreened. All electrons are taken to have one mean free path λ, which isn't calculated. Correlations that make electrons heavier are left out."], "structure": {"cell": {"a": 18.941, "b": 3.833, "c": 6.782}, "sites": [["Y", "4c", 0.1449, 0.25, 0.1213], ["Ni", "4c", 0.0134, 0.25, 0.3837], ["Ni", "4c", 0.1124, 0.25, 0.6433], ["Ni", "4c", 0.2922, 0.25, 0.9269], ["Ni", "4c", 0.3002, 0.25, 0.311], ["Ni", "4c", 0.4955, 0.25, 0.6346], ["Ge", "4c", 0.2364, 0.25, 0.618], ["Ge", "4c", 0.4136, 0.25, 0.9103], ["Ge", "4c", 0.4251, 0.25, 0.3506]], "relaxed_in": "r²SCAN", "starting_structure": "a calculated one from the Materials Project"}, "values": {"plasma_frequency_eV": 2.68, "rms_fermi_velocity_1e5_m_per_s": 2.95, "resistivity_times_mean_free_path_1e-16_ohm_m2": 21.5, "lowest_plasma_frequency_eV": 1.9, "highest_plasma_frequency_eV": 3.62, "resistivity_times_mean_free_path_along_best_axis_1e-16_ohm_m2": 12.3, "resistivity_times_mean_free_path_along_worst_axis_1e-16_ohm_m2": 38.4}, "ground_state": {"method": "r²SCAN", "program": "dft", "energy_above_hull_meV_per_atom": 0, "magnetic_order": "none"}, "notes_on_the_results": {"notes": ["The plasma frequency is 3.62 eV along b, 2.20 along a and 1.90 along c, with a root mean square of 2.68. On their own k-mesh, these sums have 0.43 states per eV and atom at the Fermi level.", "The resistivity times λ is 12.3 × 10⁻¹⁶ Ω m² along b, 30.9 along a and 38.4 along c, with a harmonic mean of 21.5."]}, "run_times": {"this_property": ["r²SCAN single point with band energies, 13 runs (36 atoms, 100 k-points): from 42 s (bands at 42 k-points) to 3.3 min (bands at 320 k-points) on 16 vCPUs (AMD EPYC), summing to 29 min.", "BoltzTraP2, band interpolation and Boltzmann transport, 5 runs (36 atoms, 20 bands): from 4 s (42 irreducible k-points) to 18 s (1,360 irreducible k-points) on 4 vCPUs (AMD EPYC), summing to 36 s.", "Together these used 7.8 vCPU-hours."]}}